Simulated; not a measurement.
{"material": "amorphous Sb₁₆Te₄₃.₇Se₄₀.₃", "family": "chalcogenide glasses", "design": {"Ge": 0, "As": 0, "Sb": 16, "Si": 0, "Ga": 0, "chalcogens": {"Te": 52, "Se": 48}}, "nominal_atomic_percent": {"Sb": 16, "Te": 43.68, "Se": 40.32}, "method": "A learned potential (a NEP fitted to r²SCAN-D3) cooled 16 melts of about 400 atoms from 1400 K at 0.5 K/ps in LAMMPS. The melts were cooled under 0.1 GPa, which was then released. The densities and neighbours are the potential's, at 300 K, over the 16 that stayed amorphous. The mean coordination counts an atom's neighbours, which lie within 1.18 times the sum of the covalent radii. The neighbours are counted in the same way. The rest are means over small cells, which the potential quenched faster. r²SCAN-D3 in the DFT code relaxed the atoms without spin, in a cell whose volume the potential had set, and HSE06 was run on the result. A gap lies between a cell's highest filled and lowest empty levels at Γ. The gap without tail states leaves about four orbitals per hundred atoms out of each band. The formation energy is from the elements' crystals, with no correction. The quench is many orders of magnitude faster than any real melt's, and the glass has no hydrogen or pores, so a deposited film may be denser or lighter. This composition may crystallise or unmix when it is really melted. In tests r²SCAN-D3 lowered the potential's resting cells by 20 to 75 meV/atom, so the potential's structures are approximate. No glass with Sb and without Ge was compared with measurements. In such selenides this potential has given Sb four Se at 2.72 Å, where measured Ge–Ga–Sb–Se glasses have three at 2.58 Å, so this network may be its artefact.", "check_against_measurements": {"summary": "This method's density was compared with 44 bulk chalcogenide glasses. It was 5% low on average and 12% low at worst, and a change between any two was off by 4.4% (root mean square). Between like glasses of one series it did no better than keeping the volume of an atom constant. The error follows the composition, for a reason that is unchecked. Ge–As–Se glasses with at most 25% Ge and at least 60% Se were 6 to 10% too light and GeS₂ 12%, while selenides with 33 to 40% Ge were within 2%, glasses with Ga within about 3%, and tellurides 0 to 5% too light. The number density is the same quantity over the known mean mass, so it has the same errors. No deposited film was compared, and nor was any gap, formation energy or coordination number.", "properties": {"density": {"bar": "met", "least_change_taken_as_resolved": "13%"}, "number density": {"bar": "met", "least_change_taken_as_resolved": "13%"}}}, "density_g_per_cm3": {"mean": 5.375, "standard_error": 0.005}, "atoms_per_nm3": {"mean": 30.232, "standard_error": 0.029}, "mean_coordination": {"mean": 2.479, "standard_error": 0.01}, "formation_energy_ev_per_atom": {"mean": -0.002, "standard_error": 0.002}, "r2scan_gap_ev": {"mean": 0.36, "standard_error": 0.05}, "r2scan_gap_without_tail_states_ev": {"mean": 1.024, "standard_error": 0.01}, "hse06_gap_ev": {"mean": 0.518, "standard_error": 0.066}, "hse06_gap_without_tail_states_ev": {"mean": 1.366, "standard_error": 0.012}, "each_glass_density_g_per_cm3": [5.364, 5.373, 5.381, 5.386, 5.382, 5.391, 5.388, 5.379, 5.381, 5.328, 5.385, 5.379, 5.408, 5.383, 5.328, 5.357], "neighbours": {"Sb": {"Se": {"number": 3.411, "distance_angstrom": 2.704}, "Te": {"number": 0.344, "distance_angstrom": 3.033}}, "Se": {"Sb": {"number": 1.354, "distance_angstrom": 2.704}, "Se": {"number": 0.071, "distance_angstrom": 2.373}, "Te": {"number": 0.705, "distance_angstrom": 2.623}}, "Te": {"Sb": {"number": 0.126, "distance_angstrom": 3.033}, "Se": {"number": 0.65, "distance_angstrom": 2.623}, "Te": {"number": 1.556, "distance_angstrom": 2.889}}}, "small_cells": {"asked": 6, "relaxed": 6, "with_hse06": 6, "whose_relaxation_ended_early": 0, "with_crystalline_order": 0}, "run_times": ["a learned potential's quench at 0.5 K/ps in LAMMPS, 4 melts to a run, 4 runs (399 to 401 atoms): 4,371 to 6,127 s each on 4 vCPUs (AMD EPYC).", "a learned potential's quench of 6 small cells in LAMMPS (77 atoms): 213 s on 4 vCPUs (AMD EPYC).", "r²SCAN-D3 relaxation, 6 runs (77 to 83 atoms): 194 to 831 s each on 16 vCPUs (AMD EPYC, Intel Xeon).", "r²SCAN-D3 single point, 6 runs (77 to 83 atoms): 9 to 28 s each on 16 vCPUs (AMD EPYC, Intel Xeon).", "HSE06 single point, 6 runs (77 to 83 atoms): 30 to 55 s each on 16 vCPUs (AMD EPYC, Intel Xeon)."]}